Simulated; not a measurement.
{"formula": "MgSn3Cl8", "space_group": "C222", "property": "effective masses", "method": {"name": "r²SCAN+rVV10 without spin–orbit coupling or phonons, as the bare bands' conductivity masses, averaged over each edge's carriers at 300 K", "program": "The DFT code and BoltzTraP2 26.3.1", "known_error": "In our tests against HSE06 with spin–orbit coupling, r²SCAN's mean masses were 8% off for the electrons of 12 semiconductors and 13% off for the holes of nine, which were mostly too light."}, "notes": ["A carrier's mass is the harmonic mean over directions.", "The distance to the next band is the least at one k-point, among the states within 0.1 eV of the edge.", "Spin–orbit coupling on its heavy atoms can change the masses markedly.", "Coordinates of k are in the reciprocal axes of the conventional cell.", "The remaining notes are on the crystal's structure and ground state.", "The gap of a halide in r²SCAN+rVV10 is typically 25 to 35% too narrow, by our tests.", "With spin–orbit coupling a gap in r²SCAN+rVV10 is usually too narrow, so it needn't be nearer the real one than the gap without."], "values": {"electron_mass_mₑ": 0.41, "electron_masses_by_direction_mₑ": {"along c": 0.26, "along a": 0.32, "along b": 2.4}, "electron_density_of_states_mass_mₑ": 0.7, "effective_density_of_conduction_states_at_300_K_per_cm3": 1.5e+19, "conduction_bottom_at": "zone-boundary point k = (0, 1, 0)", "distance_to_the_next_conduction_band_eV": 0.13, "hole_mass_mₑ": 0.3, "hole_masses_by_direction_mₑ": {"along c": 0.19, "along a": 0.21, "along b": 12}, "hole_density_of_states_mass_mₑ": 0.67, "effective_density_of_valence_states_at_300_K_per_cm3": 1.4e+19, "valence_top_at": "Γ", "distance_to_the_next_valence_band_eV": 1.24}, "structure": {"cell": {"a": 7.773, "b": 11.45, "c": 8.039}, "sites": [["Mg", "2a", 0, 0, 0], ["Sn", "2d", 0, 0, 0.5], ["Sn", "4k", 0.25, 0.25, 0.2434], ["Cl", "4g", 0, 0.2195, 0], ["Cl", "4h", 0, 0.2483, 0.5], ["Cl", "8l", 0.2302, 0.0026, 0.222]], "relaxed_in": "r²SCAN+rVV10", "starting_structure": "a calculated one from the Alexandria database"}, "ground_state": {"method": "r²SCAN+rVV10", "program": "dft", "energy_above_hull_meV_per_atom": 89, "magnetic_order": "none"}, "run_times": {"this_property": ["r²SCAN+rVV10 single point with band energies, 6 runs (12 atoms, 36 k-points): from 8 s (bands at 36 k-points) to 35 s (bands at 320 k-points) on 16 vCPUs, summing to 1.9 min.", "BoltzTraP2, band interpolation and Boltzmann transport (12 atoms, 4 bands, 662 irreducible k-points): 11 s on 4 vCPUs (AMD EPYC).", "Together these used 31 vCPU-minutes."]}}